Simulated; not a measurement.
{"formula": "K3GaH6", "space_group": "Cmc2_1", "property": "relaxed structure and formation energy", "method": {"name": "r²SCAN", "program": "dft", "known_error": "On compounds other than oxides and halides in our tests, it missed measured formation enthalpies by 0.06 eV per atom and volumes by 1.6% on average. Its competing phases and elements may have used any of our builds. Put on one zero, their energies agreed within 0.13 meV per atom in nine of ten, but about one magnetic run in fifty ended in another state."}, "notes": ["The hull is built from a list of measured and predicted phases of these elements, in the same method. Most of those were relaxed by a learned potential and then loosely by DFT, which in a few left the potential's cell as it was.", "The formation energy leaves out zero-point energy, which matters with so much hydrogen.", "A label such as K1 counts that element's sites, in the structure's order.", "The formation energy is relative to bcc K, α-Ga and H₂ molecules.", "Our list of phases has no other structure of this formula, so none was compared.", "The gap in r²SCAN is typically 20 to 30% too narrow, by our tests."], "caution": "Some of these results are doubtful; see the notes after them.", "structure": {"cell": {"a": 12.593, "b": 7.497, "c": 7.393}, "sites": [["K", "4a", 0, 0.0592, 0], ["K", "8b", 0.208, 0.2954, 0.479], ["Ga", "4a", 0, 0.4422, 0.7864], ["H", "4a", 0, 0.3258, 0.6063], ["H", "4a", 0, 0.3503, 0.2522], ["H", "8b", 0.1025, 0.3856, 0.8981], ["H", "8b", 0.1692, 0.0072, 0.2324]], "relaxed_in": "r²SCAN", "before_relaxation": {"source": "a calculated one from the Alexandria database", "space_group": "Cmc2_1", "cell": {"a": 12.252, "b": 8.33, "c": 7.332}, "sites": [["K", "4a", 0, 0.0289, 0], ["K", "8b", 0.2066, 0.3476, 0.4184], ["Ga", "4a", 0, 0.3822, 0.7802], ["H", "4a", 0, 0.2886, 0.5888], ["H", "4a", 0, 0.43, 0.2453], ["H", "8b", 0.1058, 0.3297, 0.8922], ["H", "8b", 0.167, 0.0615, 0.2359]]}}, "values": {"formation_energy_eV_per_atom": -0.242, "energy_above_hull_meV_per_atom": 27, "cohesive_energy_eV_per_atom": 2.18, "band_gap_eV": 3.84, "gap_is_direct": false, "least_direct_gap_eV": 3.88, "density_g_per_cm3": 1.84, "volume_Å3_per_atom": 17.45, "magnetic_order": "none", "dimensions_of_bonding": 3, "is_polar": true, "nearest_neighbours_Å": {"Ga–H": 1.58, "K–H": 2.76}, "neighbours": {"K1 and K2": "8 H at 2.76 to 3.14 Å", "Ga": "4 H (1 at 1.58 and 3 at 1.59 Å) [GaH₄ tetrahedron, angles 107 to 114°]", "H1 and H3": "1 Ga at 1.59 Å and 3 K at 2.79 to 2.99 Å", "H2": "1 Ga at 1.58 Å and 3 K (1 at 2.87 and 2 at 3.14 Å)", "H4": "6 K at 2.76 to 2.98 Å"}, "shortest_distances_of_other_pairs_Å": {"K–Ga": 3.28, "K–K": 3.73, "Ga–Ga": 3.8}, "lowest_mixture_of_other_formulas": [{"formula": "KGaH4", "space_group": "Pnma", "share_of_atoms": 0.6, "formation_energy_eV_per_atom": -0.255, "structure_is_from": "the Materials Project"}, {"formula": "KH", "space_group": "Fm-3m", "share_of_atoms": 0.4, "formation_energy_eV_per_atom": -0.292, "structure_is_from": "the Materials Project"}], "energy_above_that_mixture_meV_per_atom": 27}, "notes_on_the_results": {"notes": ["DFT reaches this structure both by itself and after a learned potential has taken the relaxation's first steps. No distortion of lower symmetry was looked for, except any that an order of spins or orbitals brings, so the crystal may be unstable against one.", "The crystal's relaxation moved far from the starting structure.", "No moments survive from a start with parallel spins.", "The band gap is indirect, from the zone-boundary point k = (0.5, 0.5, 0) to a point near k = (0, 0, 0.24). The least direct gap lies at Γ. Here k is in the reciprocal axes of the conventional cell."]}, "run_times": {"relaxation_and_ground_state": ["The learned potential PET-MAD, first guess at the structure, which DFT may not use (20 atoms): 12 s on 4 vCPUs (AMD EPYC).", "r²SCAN single point, 3 runs (20 atoms): from 21 s (5×5×5 k-mesh) to 39 s (36 k-points, spin-polarised) on 4 vCPUs (Intel Xeon), summing to 88 s.", "r²SCAN relaxation, 3 runs (20 atoms): from 17 s (3×3×3 k-mesh, 4 steps) to 20 s (16 k-points, 8 steps) on 4 vCPUs (Intel Xeon), summing to 55 s.", "r²SCAN single point with band energies (20 atoms, 36 k-points, bands at 53 k-points): 7 s on 16 vCPUs (AMD EPYC).", "r²SCAN single point with band energies (20 atoms, 36 k-points, bands at 24 k-points): 37 s on 4 vCPUs (Intel Xeon).", "Together these used 15 vCPU-minutes."]}}